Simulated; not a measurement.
{"formula": "CuAlS2", "space_group": "I-42d", "property": "the band gap in LAK, TASK, mTASK or HLE17, semilocal stand-ins for a hybrid", "method": {"name": "a meta-GGA made for gaps, starting from the crystal as relaxed in r²SCAN", "program": "VASP 6.6.1", "settings": {"functional": "HLE17"}, "run_in": "HLE17", "in_general": "Each meta-GGA is self-consistent on the ground state's structure and magnetic order, without spin–orbit coupling. In our tests against measured gaps, mean errors for s–p semiconductors and wide-gap insulators were: TASK +0.1 and −0.5 eV, mTASK +0.4 and +0.5, LAK −0.2 and −2.4, HLE17 −0.3 and −1.7, and r²SCAN −0.6 and −2.5. All were low for oxides with empty d shells, and TASK averaged −0.7 in oxides and fluorides. VASP gives the levels, and our own scripts find the band edges. Any check in GPAW calls Libxc through a wrapper of our own for LAK and HLE17, and makes some of its PAW files afresh.", "caveats": ["HLE17's authors scaled its exchange and correlation empirically, partly to match semiconductors' measured band gaps, and this crystal may have been among those used."]}, "values": {"band_gap_in_HLE17_in_eV": 2.63, "excess_of_the_least_direct_gap_over_the_band_gap_in_HLE17_in_eV": 0}, "structure": {"cell": {"a": 5.294, "c": 10.478}, "sites": [["Cu", "4a", 0, 0, 0], ["Al", "4b", 0, 0, 0.5], ["S", "8d", 0.2568, 0.25, 0.125]], "relaxed_in": "r²SCAN", "starting_structure": "a measured one from the Crystallography Open Database"}, "notes_on_the_results": {"notes": ["Band gap in HLE17, by VASP, on the structure that r²SCAN gave: 2.63 eV, direct, at Γ.", "Band gap in r²SCAN itself, by our DFT code in the ground state: 2.28 eV, direct, at Γ."]}, "run_times": {"this_calculation": ["VASP, HLE17 ground state and band-edge search (8 atoms, 75 k-points): 2.5 min on 16 vCPUs (AMD EPYC)."]}}